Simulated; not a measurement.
{"formula": "GaAs", "space_group": "F-43m", "property": "the elastic constants, and the bulk, shear and Young's moduli, in a hybrid", "method": {"name": "small strains in a hybrid, starting from the crystal as relaxed in r²SCAN0", "program": "dft", "run_in": "r²SCAN0", "as_run": ["The DFT code strained the relaxed crystal in r²SCAN0. Its stresses are corrected for a coarse k-mesh by runs of r²SCAN."], "in_general": "The crystal is strained slightly along each independent direction, in the hybrid that relaxed it and its own magnetic order. Each cell's atoms are relaxed on a coarse k-mesh, and r²SCAN's change of stress on a fine one corrects for that, except in a magnetic or correlated insulator, or where a strain nearly closes r²SCAN's gap. The moduli are Hill's means at 0 K. The DFT code relaxes the crystal and each strained cell's atoms, and gives the stresses. Our own scripts combine them and fit the constants."}, "notes": ["The DFT code strained the relaxed crystal in r²SCAN0. Its stresses are corrected for a coarse k-mesh by runs of r²SCAN."], "structure": {"cell": {"a": 5.641}, "sites": [["Ga", "4a", 0, 0, 0], ["As", "4c", 0.25, 0.25, 0.25]], "relaxed_in": "r²SCAN0", "starting_structure": "a measured one from the Crystallography Open Database"}, "values": {"bulk_modulus_in_GPa": 79, "shear_modulus_in_GPa": 52, "Young's_modulus_in_GPa": 128}, "notes_on_the_results": {"notes": ["Elastic constants in GPa (atoms relaxed under strains of about 1%): C₁₁ = 128, C₁₂ = 54.8, C₄₄ = 66.1.", "A polycrystal, by Hill's mean: bulk modulus 79.1 GPa, shear modulus 52.1 GPa, Young's modulus 128 GPa, Poisson's ratio 0.23.", "Held at the hybrid's lattice and not its own, and with its atoms relaxed, r²SCAN gives a bulk modulus of 77.1 GPa and a shear modulus of 48.5 GPa."]}, "run_times": {"this_calculation": ["r²SCAN relaxation in a fixed cell for the elastic constants, 3 runs (2 atoms, 432 k-points): from 3 s (1 step) to 13 s (3 steps) on 4 vCPUs (AMD EPYC), summing to 27 s.", "r²SCAN0 relaxation in a fixed cell for the elastic constants, 2 runs (2 atoms, 5×5×5 k-mesh, 2 steps): 16 to 23 s each on 16 vCPUs (AMD EPYC).", "r²SCAN single point for the elastic constants, 4 runs (2 atoms): from 3 s (5×5×5 k-mesh) to 6 s (432 k-points) on 4 vCPUs (AMD EPYC), summing to 16 s.", "Together these used 13 vCPU-minutes."]}}